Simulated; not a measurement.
{"formula": "C11H12F6", "space_group": "P-1", "property": "orbital make-up of the electronic states", "method": {"name": "r²SCAN+rVV10, with Löwdin's projections of the states", "program": "our DFT code", "known_error": "In our tests on 61 crystals, our DFT code and VASP agreed within 0.05 eV on a centre and 1 point on a share nine times in ten, but another choice of orbitals often changes a share by 10 to 60% of itself, and typically moves a centre by 0.1 eV, or by 0.3 for an early metal's d and 0.7 for a metal's p."}, "notes": ["Our DFT code projects the states on free atoms' orbitals, made orthogonal by Löwdin's method, and our own script averages over energy, so counts and shares are approximate.", "A shell's centre is the mean energy of the middle 80% of its filled states, over all its element's atoms, and its marks are the means around their 10% and 90% points. Its count includes its share of the bonds, so a formally empty shell has one too.", "What a shell has below the lowest energy that is counted, as in the 2s bands of N, O and F, is left out, so its count can be short.", "Energies are from the valence-band top, and states are counted down to −12 eV. A shell may have gaps between its marks, so its centre is a mean and needn't be a level. Weight in a distant band can pull a mark far out, and the centre too.", "The shares of the highest filled and the lowest empty state are means over any states that are degenerate with them. Those within 0.3 eV can differ, since a flatter band nearby can outweigh that state.", "The rest of the states lies in shells that aren't named, such as most elements' outer s, or in no orbital, as between the atoms.", "The remaining notes are on the crystal's structure and ground state.", "In a crystal of molecules, the gap in r²SCAN+rVV10 was typically 35 to 45% narrower than by G₀W₀ in our tests."], "values": {"filled_shells": {"C 2p": {"electrons_per_atom": 2.6, "centre_eV": -5.33, "lower_mark_eV": -9.5, "upper_mark_eV": -1.8}, "H 1s": {"electrons_per_atom": 0.7, "centre_eV": -5.63, "lower_mark_eV": -9.8, "upper_mark_eV": -3.1}, "F 2p": {"electrons_per_atom": 5.1, "centre_eV": -6.51, "lower_mark_eV": -10.0, "upper_mark_eV": -4.7}}, "shares_within_0.3_eV_of_the_valence_band_top_percent": {"C 2p": 95, "H 1s": 4, "the rest": 1}, "shares_within_0.3_eV_of_the_conduction_band_bottom_percent": {"C 2p": 81, "H 1s": 14, "the rest": 5}, "shares_of_the_highest_filled_state_percent": {"C 2p": 96, "H 1s": 3, "the rest": 1}, "shares_of_the_lowest_empty_state_percent": {"C 2p": 80, "H 1s": 14, "the rest": 6}}, "structure": {"cell": {"a": 4.772, "b": 9.45, "c": 12.211, "alpha": 74.61, "beta": 91.13, "gamma": 77.4}, "sites": [["C", "2i", 0.0215, 0.4427, 0.3034], ["C", "2i", 0.0412, 0.5921, 0.2321], ["C", "2i", 0.1375, 0.1606, 0.3702], ["C", "2i", 0.1401, 0.3005, 0.7329], ["C", "2i", 0.175, 0.5385, 0.6204], ["C", "2i", 0.2011, 0.2997, 0.2884], ["C", "2i", 0.2223, 0.773, 0.0737], ["C", "2i", 0.2337, 0.6093, 0.1369], ["C", "2i", 0.2942, 0.374, 0.6364], ["C", "2i", 0.2929, 0.0166, 0.3481], ["C", "2i", 0.3776, 0.7861, 0.9674], ["H", "2i", 0.0007, 0.8372, 0.0477], ["H", "2i", 0.0916, 0.8376, 0.6367], ["H", "2i", 0.1664, 0.2962, 0.2005], ["H", "2i", 0.1737, 0.1797, 0.7674], ["H", "2i", 0.174, 0.5505, 0.0769], ["H", "2i", 0.1972, 0.1539, 0.4585], ["H", "2i", 0.2374, 0.626, 0.5553], ["H", "2i", 0.2548, 0.3419, 0.5584], ["H", "2i", 0.321, 0.8283, 0.1268], ["H", "2i", 0.4294, 0.3, 0.3001], ["H", "2i", 0.4564, 0.5514, 0.1698], ["H", "2i", 0.5294, 0.3418, 0.6553], ["F", "2i", 0.2055, 0.0024, 0.2468], ["F", "2i", 0.2526, 0.8945, 0.4285], ["F", "2i", 0.2597, 0.7313, 0.8906], ["F", "2i", 0.3773, 0.9309, 0.914], ["F", "2i", 0.3429, 0.2903, 0.012], ["F", "2i", 0.4181, 0.9973, 0.6512]], "relaxed_in": "r²SCAN+rVV10", "starting_structure": "a measured one from the Crystallography Open Database"}, "ground_state": {"method": "r²SCAN+rVV10", "program": "our DFT code", "energy_above_hull_meV_per_atom": 180, "magnetic_order": "none"}, "notes_on_the_results": {"notes": ["The remaining notes are on the crystal's structure and ground state.", "Its volume ends 7% smaller than in the measured structure from which it began. The calculation leaves out thermal and zero-point expansion."]}, "run_times": {"this_property": ["Our DFT code, r²SCAN+rVV10 single point with density of states (58 atoms, 54 k-points, 420-point k-mesh for the density of states): 1.8 min on 16 vCPUs (AMD EPYC)."]}}